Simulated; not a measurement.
{"formula": "Ba2PuO5(OH)", "space_group": "P1", "property": "orbital make-up of the electronic states", "method": {"name": "r²SCAN+U (U = 1 eV on Pu), with Löwdin's projections of the states", "program": "dft", "known_error": "We haven't tested it with a U on an f shell, and without a U another choice of orbitals often changes a share by 10 to 60% of itself, and typically moves a centre by 0.1 eV, or by 0.3 for an early metal's d and 0.7 for a metal's p."}, "notes": ["The DFT code projects the states on free atoms' orbitals, made orthogonal by Löwdin's method, and our own script averages over energy, so counts and shares are approximate.", "A shell's centre is the mean energy of the middle 80% of its filled states, over all its element's atoms, and its marks are the means around their 10% and 90% points. Its count includes its share of the bonds, so a formally empty shell has one too.", "What a shell has below the lowest energy that is counted, as in the 2s bands of N, O and F, is left out, so its count can be short.", "Energies are from the valence-band top, and states are counted down to −12 eV, or −17 for Ba 5p. A shell may have gaps between its marks, so its centre is a mean and needn't be a level. Weight in a distant band can pull a mark far out, and the centre too.", "The U lowers the filled states of the shell that it acts on and raises the empty ones, so these figures depend on its size.", "In reality the 5f states of Pu are much changed by spin–orbit coupling and by correlation, which are left out, so their figures are only a rough guide.", "The shares of the highest filled and the lowest empty state are means over any states that are degenerate with them. Those within 0.3 eV can differ, since a flatter band nearby can outweigh that state.", "The rest of the states lies in shells that aren't named, such as most elements' outer s, or in no orbital, as between the atoms. Most metals' empty p shells aren't projected on, so their neighbours' counts and shares take in part of that weight.", "The empty d shell of Ba is projected on for the shares, and not for the counts.", "The d shells of Ba and Pu are wide enough to take in part of the neighbours' states, so their weight in the filled states can be too high.", "These states are calculated without spin–orbit coupling, which would split Ba 5p.", "The remaining notes are on the crystal's structure and ground state.", "With spin–orbit coupling a gap in r²SCAN+U is usually too narrow, so it needn't be nearer the real one than the gap without.", "r²SCAN+U can choose the wrong magnetic order, or give one to a crystal that really has none."], "caution": "The crystal's structure or ground state is in some doubt; see the notes after the results.", "structure": {"cell": {"a": 5.687, "b": 5.943, "c": 6.334, "alpha": 92.02, "beta": 118.32, "gamma": 116.18}, "sites": [["Ba", "1a", 0, 0, 0], ["Ba", "1a", -0.0018, 0.5396, 0.4774], ["Pu", "1a", 0.4978, 0.2681, 0.7342], ["O", "1a", 0.0127, 0.5301, 0.0656], ["O", "1a", 0.0517, 0.0431, 0.4336], ["O", "1a", 0.389, 0.4239, 0.9203], ["O", "1a", 0.4324, 0.9849, 0.8879], ["O", "1a", 0.5706, 0.5535, 0.5867], ["O", "1a", 0.6288, 0.1273, 0.5682], ["H", "1a", 0.1906, 0.5666, 0.0557]], "relaxed_in": "r²SCAN+U (U = 1 eV on Pu)", "starting_structure": "a calculated one from the Alexandria database"}, "values": {"filled_shells": {"Ba 5p": {"electrons_per_atom": 5.9, "centre_eV": -10.77, "lower_mark_eV": -11.0, "upper_mark_eV": -9.8}, "Pu 6d": {"electrons_per_atom": 1.8, "centre_eV": -3.32, "lower_mark_eV": -7.1, "upper_mark_eV": -2.6}, "Pu 5f": {"electrons_per_atom": 4.8, "centre_eV": -1.89, "lower_mark_eV": -2.9, "upper_mark_eV": -0.8}, "O 2p": {"electrons_per_atom": 4.7, "centre_eV": -2.12, "lower_mark_eV": -4.1, "upper_mark_eV": -0.4}, "H 1s": {"electrons_per_atom": 0.3, "centre_eV": -5.81, "lower_mark_eV": -6.0, "upper_mark_eV": -4.8}}, "shares_within_0.3_eV_of_the_valence_band_top_percent": {"O 2p": 81, "Pu 5f": 9, "Ba 5d": 3, "the rest": 8}, "shares_within_0.3_eV_of_the_conduction_band_bottom_percent": {"Pu 5f": 78, "O 2p": 17, "Ba 5d": 3, "the rest": 2}, "shares_of_the_highest_filled_state_percent": {"O 2p": 79, "Pu 5f": 11, "Ba 5d": 2, "the rest": 7}, "shares_of_the_lowest_empty_state_percent": {"Pu 5f": 79, "O 2p": 15, "Ba 5d": 4, "the rest": 2}}, "ground_state": {"method": "r²SCAN+U", "program": "dft", "energy_above_hull_meV_per_atom": 50, "magnetic_order": "antiferromagnetic", "kind_of_order_is_decided_in_this_method": false}, "notes_on_the_results": {"notes": ["The highest energy at which Ba 5p holds most of the states is −10.46 eV, and the next band begins 4.50 eV above that.", "The remaining notes are on the crystal's structure and ground state.", "The ground state's moments on plutonium are the spins alone, without the orbital moments that spin–orbit coupling brings. The real moments on plutonium, and their order, may be quite different, or they may vanish.", "The magnetic order is undecided, since the lowest states are too close to rank with confidence.", "The gap depends on the order: in r²SCAN+U and on the same k-points, another state, with a net moment of 1.0 μB per formula unit, has a gap that is 0.09 eV narrower.", "The electrons with a U may settle in several states, and this is the lowest that a search found in this cell."]}, "run_times": {"this_property": ["r²SCAN+U single point with density of states, 2 runs (20 atoms, 75 k-points, 726-point k-mesh for the density of states, spin-polarised): 16 to 23 min each on 16 vCPUs (Intel Xeon).", "Of these, the runs added for the analysis of the shells (methods run: r²SCAN+U) used 4.3 vCPU-hours.", "Of these, the runs added for the analysis of the band edges (methods run: r²SCAN+U) used 6.1 vCPU-hours.", "A calculation may also rest on runs that weren't added for it."]}}